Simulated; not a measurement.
{"formula": "Fr2ZrW3O12", "space_group": "C2", "property": "point defect", "of": {"defect": "interstitial H"}, "method": {"name": "HSE06 supercell at one k-point, with the atoms held where r²SCAN left them after a search in PBEsol, and corrected for its size", "program": "VASP 6.6.1, with our DFT code for the band gap and the permittivities, and pydefect 0.10.1 for the correction", "known_error": "This sort of defect wasn't checked systematically, but donors' levels deeper than 0.1 eV were 0.3 eV from measured ones on average, and anion vacancies' 0.5 eV."}, "notes": ["Charges from +1 to −1 were calculated, in a supercell of 72 atoms whose images lie 10.5 Å apart. There, at one mean-value k-point, away from Γ, VASP relaxed eleven defect structures with PBEsol, and then, with r²SCAN, the best at each charge that the defect held. A relaxation stops, often at its first step in the second functional, once it is predicted to gain under 4 meV more in the first or 8 meV in the second, and that gain is counted. One that runs out of steps may have up to 50 meV left. The size correction (after Kumagai and Oba) uses a static permittivity of 19 to 26 by axis.", "Only its likeliest places were calculated, so a lower one may have been missed. Only the nearest neighbours are listed, so longer bonds may be left out.", "In such a compound of W, HSE06's gap may be too wide as well as too narrow, and the levels' depths err with it.", "The remaining notes are on the crystal's structure and ground state.", "Nearly all the compounds of Fr from which the hull is built are copies of like elements' compounds, so a missing competing phase is likelier than usual.", "In a wide-gap oxide of Ti, V, Nb, Ta, Mo or W, the gap in r²SCAN is typically 0 to 15% below the measured edge of absorption, by our tests."], "values": {"host_band_gap_eV": 4.39, "stable_charges": [1, 0], "further_charges_may_be_stable": true, "transition_levels": [{"charges": "+1/0", "above_valence_band_eV": 3.57, "below_conduction_band_eV": 0.82}]}, "structure": {"cell": {"a": 12.809, "b": 7.478, "c": 7.409, "beta": 124.93}, "sites": [["Fr", "4c", 0.1274, 0, 0.3775], ["Zr", "2a", 0, 0.5262, 0], ["W", "2b", 0, 0.4798, 0.5], ["W", "4c", 0.247, 0.735, 0.9796], ["O", "4c", 0.0617, 0.5257, 0.3288], ["O", "4c", 0.1214, 0.3238, 0.689], ["O", "4c", 0.1275, 0.6922, 0.6924], ["O", "4c", 0.1316, 0.3288, 0.0577], ["O", "4c", 0.1354, 0.718, 0.0659], ["O", "4c", 0.1901, 0.0125, 0.9399]], "relaxed_in": "r²SCAN", "starting_structure": "a guess, made by putting other elements into another crystal's structure, with its cell estimated from like compounds, by learned potentials and a fit to DFT's volumes"}, "ground_state": {"method": "r²SCAN", "program": "our DFT code", "energy_above_hull_meV_per_atom": 0, "magnetic_order": "none"}, "notes_on_the_results": {"notes": ["VASP then ran HSE06 on four of the defect's structures and on the perfect cell, with the atoms held. Those are the states that were stable in r²SCAN or might become so, and the hybrid hasn't tested any other charge. The valence-band top is the perfect cell's highest level, moved by r²SCAN's step from its k-point to the true top, and the gap of 4.4 eV is HSE06's by our DFT code. These values leave out spin–orbit coupling, which narrows the ground state's gap by 0.05 eV.", "As the Fermi level rises through the gap, the defect's charge goes from +1 to 0. (+1/0) lies 3.57 eV above the valence-band top and 0.82 eV below the conduction-band bottom. No negative state was found to be stable in the gap (but no starting structure put a second electron into the first one's distortion).", "Counting from the valence-band top, the study from r²SCAN's energies, in the same gap, has (+1/0) at 3.46 eV. That study's energy at a charge of 0 isn't plain r²SCAN's, whose self-interaction tends to spread a carrier. The trapped electron's energy is taken from its orbital, as calculated in the same structure without that carrier.", "At a charge of +1, it has 1 O at 0.96 Å. At a charge of 0, with one unpaired electron and 56% of the atoms' spin on one W, it has 1 O at 0.97 Å.", "With self-interaction taken out, the study in r²SCAN traps an electron 0.92 eV from the conduction-band bottom, at a charge of 0. Methods can differ by half an eV or more on such a carrier, even on one structure.", "In r²SCAN the lowest state at a charge of −1 came from the proton's own structure, and lies 0.25 eV below the best from the other starting structures. From +1 to that state the H stays bonded to O, and the highest filled orbital then has its largest share, 27%, on one W."]}, "run_times": {"this_property": ["Our DFT code, r²SCAN single point (18 atoms, 3×3×3 k-mesh): 34 s on 4 vCPUs (Intel Xeon).", "Our DFT code, HSE06 single point with band energies (18 atoms, 16 k-points, bands at 2 k-points): 1.7 min on 16 vCPUs (Intel Xeon).", "Our DFT code, r²SCAN single point with band energies (18 atoms, 4×4×4 k-mesh, bands at 4 k-points): 93 s on 4 vCPUs (Intel Xeon).", "Our DFT code, r²SCAN DFPT Γ-point phonons, permittivity and Born charges with their ground state (18 atoms, 3×3×3 k-mesh, 4×4×4 k-mesh for the field's response in a reduced basis): 8.2 min on 16 vCPUs (AMD EPYC).", "pydefect, finite-size charge corrections, 18 runs: 2 to 4 s each on 4 vCPUs (AMD EPYC), summing to 41 s.", "Its runs, timed or not, include those on the perfect crystal, and the semilocal search for the defect's structures."]}}